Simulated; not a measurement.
{"formula": "AuGaS2", "space_group": "R-3m", "property": "electric field gradients and quadrupole couplings", "method": {"name": "r²SCAN", "program": "dft", "known_error": "These runs use's own PAW data, which differ from the ground state's."}, "notes": ["The gradients are for atoms at rest. Vzz is the tensor's principal value of largest size. A coupling is the size of eQVzz/h, for the isotope's tabulated quadrupole moment Q (Stone, IAEA, INDC(NDS)-0833, 2021).", "Spin–orbit coupling is left out, which can move the gradients at and beside Au. In our tests it moved some heavy elements' by next to nothing, and Bi's in Bi₂Se₃ by over half."], "caution": "The crystal's structure or ground state is in some doubt; see the notes after the results.", "structure": {"cell": {"a": 3.605, "c": 21.499}, "sites": [["Au", "3a", 0, 0, 0], ["Ga", "3b", 0, 0, 0.5], ["S", "6c", 0, 0, 0.1065]], "relaxed_in": "r²SCAN", "starting_structure": "a calculated one from the Alexandria database"}, "values": {"sites": {"Au": {"Vzz_1e21_V_per_m2": -48.2, "asymmetry": 0.0, "Vzz_axis": "along c (towards a neighbouring S)", "isotope": "197Au", "quadrupole_coupling_size_MHz": 637, "highest_NQR_line_MHz": 319}, "Ga": {"Vzz_1e21_V_per_m2": 0.58, "asymmetry": 0.0, "isotope": "69Ga", "quadrupole_coupling_size_MHz": 2.41, "highest_NQR_line_MHz": 1.2}, "S": {"Vzz_1e21_V_per_m2": 4.63, "asymmetry": 0.0, "isotope": "33S", "quadrupole_coupling_size_MHz": 7.77, "highest_NQR_line_MHz": 3.89}}}, "ground_state": {"method": "r²SCAN", "program": "dft", "energy_above_hull_meV_per_atom": 55, "magnetic_order": "none"}, "notes_on_the_results": {"notes": ["By Löwdin's projections in the DFT code, Au's d orbitals hold 9.68 electrons, and dxy + dx²−y² − (dxz + dyz)/2 − dz² is +0.25, with z along the axis of Vzz. These counts move charge from anions to cations, so they compare only between sites with like neighbours, and to about 0.03 electron. A positive imbalance makes Vzz more positive, but uneven p orbitals, which aren't counted, often outweigh it.", "The gradient at Au is less sure than the known error says. Those of linear gold(I) were 11 to 38% too small, and those of square-planar gold(III) up to 1.9 mm/s off, most of all where the measured one is near zero.", "The remaining notes are on the crystal's structure and ground state.", "Another structure of this formula, one built by analogy with a form of AgGaS₂, in space group Cc, lies 21 meV per atom below the crystal.", "At its size, the gap in r²SCAN is typically 20 to 40% too narrow, by our tests, and can be under half the real one."]}, "run_times": {"this_property": ["r²SCAN single point with electric field gradients (4 atoms, 500 k-points): 11 s on 4 vCPUs (Intel Xeon).", "r²SCAN single point (4 atoms, 500 k-points): 5 s on 4 vCPUs (AMD EPYC).", "Together these used 64 vCPU-seconds."]}}